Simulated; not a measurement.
{"series": "dissociative adsorption, as the cover of the other sites changes (reaction: SiH₄(g) → SiH₃* + H*; crystal: Si; face: (001)-2×1; at neighbouring atoms of two dimers in one row (bare Si and bare Si))", "what_changes": "the cover of the other sites", "about": "These values are gathered from the members' own records, and the series may have further members that aren't given here. A pair of members is compared in the methods that have both. The methods disagree on it if two put it in opposite orders, each by more than any stated margin, and it's otherwise too close to tell if one is within that margin. Signs are counted likewise. A percentage is null where the mean size is within the margin. Agreement between methods doesn't show that they're right.", "quantities": [{"quantity": "the barrier from the lowest earlier minimum on the surface to the saddle, in eV", "methods_and_checks": ["Plane-wave PAW DFT on slabs in the DFT code, with no zero-point terms. A learned potential proposed the structures, r²SCAN+rVV10 converged them, and any other method is a single point on those. This sort of step missed our check against measurements. Against 3 measured activation energies of hydrides' and HCl's sticking on Si(001) and Ge(001), with zero-point terms added and the lowest of our mechanisms for each, r²SCAN+rVV10 was off by 0.33 eV on average (98% of their mean size), and too low in each. On the same structures the error was 0.26 eV (77%) in HSE06-D3(BJ), 0.21 eV (62%) in rev-vdW-DF2, 0.19 eV (57%) in RPBE. An apparent activation energy of sticking is only a rough measure of the saddle's energy from the gas. RPBE has no dispersion term, so can put a state that dispersion binds, as it does a large adsorbed molecule, far too high. The methods' agreement is therefore also counted without it."], "members": [{"member": "H", "note": "Its own record lists a doubt. Its saddle is very loose, or another motion's.", "r²SCAN+rVV10": 0.15, "HSE06-D3(BJ)": 0.16, "rev-vdW-DF2": 0.0, "RPBE": 0.02}, {"member": "none", "note": "Its own record lists a doubt.", "r²SCAN+rVV10": 0.42, "HSE06-D3(BJ)": 0.5, "rev-vdW-DF2": 0.4, "RPBE": 0.24}], "agreement": {"margin": 0.03, "all methods but RPBE": {"on_each_member's_sign": {"agree": 1, "disagree": 0, "too_close_to_tell": 1}, "on_each_pair's_order": {"agree": 1, "disagree": 0}}, "all methods": {"on_each_member's_sign": {"agree": 1, "disagree": 0, "too_close_to_tell": 1}, "on_each_pair's_order": {"agree": 1, "disagree": 0}}, "HSE06-D3(BJ) against r²SCAN+rVV10": {"on_each_member's_sign": {"agree": 2, "disagree": 0}, "on_each_pair's_order": {"agree": 1, "disagree": 0}, "mean_difference": 0.045, "mean_absolute_difference_as_percent_of_the_mean_size": 15.8, "mean_absolute_difference_in_changes_between_members_as_percent_of_their_mean_size": 25.9}, "rev-vdW-DF2 against r²SCAN+rVV10": {"on_each_member's_sign": {"agree": 1, "disagree": 0, "too_close_to_tell": 1}, "on_each_pair's_order": {"agree": 1, "disagree": 0}, "mean_difference": -0.085, "mean_absolute_difference_as_percent_of_the_mean_size": 29.8, "mean_absolute_difference_in_changes_between_members_as_percent_of_their_mean_size": 48.1}, "RPBE against r²SCAN+rVV10": {"on_each_member's_sign": {"agree": 1, "disagree": 0, "too_close_to_tell": 1}, "on_each_pair's_order": {"agree": 1, "disagree": 0}, "mean_difference": -0.155, "mean_absolute_difference_as_percent_of_the_mean_size": 54.4, "mean_absolute_difference_in_changes_between_members_as_percent_of_their_mean_size": 18.5}}}, {"quantity": "the largest rise on the whole way from the reactants to the products, any desorption included, in eV", "methods_and_checks": ["Plane-wave PAW DFT on slabs in the DFT code, with no zero-point terms. A learned potential proposed the structures, r²SCAN+rVV10 converged them, and any other method is a single point on those. This sort of step missed our check against measurements. Against 3 measured activation energies of hydrides' and HCl's sticking on Si(001) and Ge(001), with zero-point terms added and the lowest of our mechanisms for each, r²SCAN+rVV10 was off by 0.33 eV on average (98% of their mean size), and too low in each. On the same structures the error was 0.26 eV (77%) in HSE06-D3(BJ), 0.21 eV (62%) in rev-vdW-DF2, 0.19 eV (57%) in RPBE. An apparent activation energy of sticking is only a rough measure of the saddle's energy from the gas. RPBE has no dispersion term, so can put a state that dispersion binds, as it does a large adsorbed molecule, far too high. The methods' agreement is therefore also counted without it."], "members": [{"member": "H", "note": "Its own record lists a doubt. Its saddle is very loose, or another motion's.", "r²SCAN+rVV10": 0.15, "HSE06-D3(BJ)": 0.16, "rev-vdW-DF2": 0.0, "RPBE": 0.13}, {"member": "none", "note": "Its own record lists a doubt.", "r²SCAN+rVV10": 0.42, "HSE06-D3(BJ)": 0.5, "rev-vdW-DF2": 0.4, "RPBE": 0.4}], "agreement": {"margin": 0.03, "all methods but RPBE": {"on_each_member's_sign": {"agree": 1, "disagree": 0, "too_close_to_tell": 1}, "on_each_pair's_order": {"agree": 1, "disagree": 0}}, "all methods": {"on_each_member's_sign": {"agree": 1, "disagree": 0, "too_close_to_tell": 1}, "on_each_pair's_order": {"agree": 1, "disagree": 0}}, "HSE06-D3(BJ) against r²SCAN+rVV10": {"on_each_member's_sign": {"agree": 2, "disagree": 0}, "on_each_pair's_order": {"agree": 1, "disagree": 0}, "mean_difference": 0.045, "mean_absolute_difference_as_percent_of_the_mean_size": 15.8, "mean_absolute_difference_in_changes_between_members_as_percent_of_their_mean_size": 25.9}, "rev-vdW-DF2 against r²SCAN+rVV10": {"on_each_member's_sign": {"agree": 1, "disagree": 0, "too_close_to_tell": 1}, "on_each_pair's_order": {"agree": 1, "disagree": 0}, "mean_difference": -0.085, "mean_absolute_difference_as_percent_of_the_mean_size": 29.8, "mean_absolute_difference_in_changes_between_members_as_percent_of_their_mean_size": 48.1}, "RPBE against r²SCAN+rVV10": {"on_each_member's_sign": {"agree": 2, "disagree": 0}, "on_each_pair's_order": {"agree": 1, "disagree": 0}, "mean_difference": -0.02, "mean_absolute_difference_as_percent_of_the_mean_size": 7.0, "mean_absolute_difference_in_changes_between_members_as_percent_of_their_mean_size": 0.0}}}, {"quantity": "the saddle's energy from the gas, in eV", "methods_and_checks": ["Plane-wave PAW DFT on slabs in the DFT code, with no zero-point terms. A learned potential proposed the structures, r²SCAN+rVV10 converged them, and any other method is a single point on those. This sort of step missed our check against measurements. Against 3 measured activation energies of hydrides' and HCl's sticking on Si(001) and Ge(001), with zero-point terms added and the lowest of our mechanisms for each, r²SCAN+rVV10 was off by 0.33 eV on average (98% of their mean size), and too low in each. On the same structures the error was 0.26 eV (77%) in HSE06-D3(BJ), 0.21 eV (62%) in rev-vdW-DF2, 0.19 eV (57%) in RPBE. An apparent activation energy of sticking is only a rough measure of the saddle's energy from the gas. RPBE has no dispersion term, so can put a state that dispersion binds, as it does a large adsorbed molecule, far too high. The methods' agreement is therefore also counted without it."], "members": [{"member": "H", "note": "Its own record lists a doubt. Its saddle is very loose, or another motion's.", "r²SCAN+rVV10": -0.09, "HSE06-D3(BJ)": -0.2, "rev-vdW-DF2": -0.3, "RPBE": 0.13}, {"member": "none", "note": "Its own record lists a doubt.", "r²SCAN+rVV10": -0.01, "HSE06-D3(BJ)": -0.05, "rev-vdW-DF2": 0.02, "RPBE": 0.4}], "agreement": {"margin": 0.03, "all methods but RPBE": {"on_each_member's_sign": {"agree": 1, "disagree": 0, "too_close_to_tell": 1}, "on_each_pair's_order": {"agree": 1, "disagree": 0}}, "all methods": {"on_each_member's_sign": {"agree": 0, "disagree": 2}, "on_each_pair's_order": {"agree": 1, "disagree": 0}}, "HSE06-D3(BJ) against r²SCAN+rVV10": {"on_each_member's_sign": {"agree": 1, "disagree": 0, "too_close_to_tell": 1}, "on_each_pair's_order": {"agree": 1, "disagree": 0}, "mean_difference": -0.075, "mean_absolute_difference_as_percent_of_the_mean_size": 150.0, "mean_absolute_difference_in_changes_between_members_as_percent_of_their_mean_size": 87.5}, "rev-vdW-DF2 against r²SCAN+rVV10": {"on_each_member's_sign": {"agree": 1, "disagree": 0, "too_close_to_tell": 1}, "on_each_pair's_order": {"agree": 1, "disagree": 0}, "mean_difference": -0.09, "mean_absolute_difference_as_percent_of_the_mean_size": 240.0, "mean_absolute_difference_in_changes_between_members_as_percent_of_their_mean_size": 300.0}, "RPBE against r²SCAN+rVV10": {"on_each_member's_sign": {"agree": 0, "disagree": 1, "too_close_to_tell": 1}, "on_each_pair's_order": {"agree": 1, "disagree": 0}, "mean_difference": 0.315, "mean_absolute_difference_as_percent_of_the_mean_size": 630.0, "mean_absolute_difference_in_changes_between_members_as_percent_of_their_mean_size": 237.5}}}, {"quantity": "the adsorption energy, in eV", "methods_and_checks": ["Plane-wave PAW DFT on slabs in the DFT code, with no zero-point terms. A learned potential proposed the structures, r²SCAN+rVV10 converged them, and any other method is a single point on those. This sort of step missed our check against measurements. Against 3 measured activation energies of hydrides' and HCl's sticking on Si(001) and Ge(001), with zero-point terms added and the lowest of our mechanisms for each, r²SCAN+rVV10 was off by 0.33 eV on average (98% of their mean size), and too low in each. On the same structures the error was 0.26 eV (77%) in HSE06-D3(BJ), 0.21 eV (62%) in rev-vdW-DF2, 0.19 eV (57%) in RPBE. An apparent activation energy of sticking is only a rough measure of the saddle's energy from the gas. RPBE has no dispersion term, so can put a state that dispersion binds, as it does a large adsorbed molecule, far too high. The methods' agreement is therefore also counted without it."], "members": [{"member": "H", "note": "Its own record lists a doubt.", "r²SCAN+rVV10": -0.24, "HSE06-D3(BJ)": -0.36, "rev-vdW-DF2": -0.29, "RPBE": 0.11}, {"member": "none", "note": "Its own record lists a doubt.", "r²SCAN+rVV10": -0.43, "HSE06-D3(BJ)": -0.56, "rev-vdW-DF2": -0.39, "RPBE": 0.16}], "agreement": {"margin": 0.03, "all methods but RPBE": {"on_each_member's_sign": {"agree": 2, "disagree": 0}, "on_each_pair's_order": {"agree": 1, "disagree": 0}}, "all methods": {"on_each_member's_sign": {"agree": 0, "disagree": 2}, "on_each_pair's_order": {"agree": 0, "disagree": 1}}, "HSE06-D3(BJ) against r²SCAN+rVV10": {"on_each_member's_sign": {"agree": 2, "disagree": 0}, "on_each_pair's_order": {"agree": 1, "disagree": 0}, "mean_difference": -0.125, "mean_absolute_difference_as_percent_of_the_mean_size": 37.3, "mean_absolute_difference_in_changes_between_members_as_percent_of_their_mean_size": 5.3}, "rev-vdW-DF2 against r²SCAN+rVV10": {"on_each_member's_sign": {"agree": 2, "disagree": 0}, "on_each_pair's_order": {"agree": 1, "disagree": 0}, "mean_difference": -0.005, "mean_absolute_difference_as_percent_of_the_mean_size": 13.4, "mean_absolute_difference_in_changes_between_members_as_percent_of_their_mean_size": 47.4}, "RPBE against r²SCAN+rVV10": {"on_each_member's_sign": {"agree": 0, "disagree": 2}, "on_each_pair's_order": {"agree": 0, "disagree": 1}, "mean_difference": 0.47, "mean_absolute_difference_as_percent_of_the_mean_size": 140.3, "mean_absolute_difference_in_changes_between_members_as_percent_of_their_mean_size": 126.3}}}, {"quantity": "the reaction energy, in eV", "methods_and_checks": ["Plane-wave PAW DFT on slabs in the DFT code, with no zero-point terms. A learned potential proposed the structures, r²SCAN+rVV10 converged them, and any other method is a single point on those. This sort of step missed our check against measurements. Against 3 measured activation energies of hydrides' and HCl's sticking on Si(001) and Ge(001), with zero-point terms added and the lowest of our mechanisms for each, r²SCAN+rVV10 was off by 0.33 eV on average (98% of their mean size), and too low in each. On the same structures the error was 0.26 eV (77%) in HSE06-D3(BJ), 0.21 eV (62%) in rev-vdW-DF2, 0.19 eV (57%) in RPBE. An apparent activation energy of sticking is only a rough measure of the saddle's energy from the gas. RPBE has no dispersion term, so can put a state that dispersion binds, as it does a large adsorbed molecule, far too high. The methods' agreement is therefore also counted without it."], "members": [{"member": "H", "note": "Its own record lists a doubt.", "r²SCAN+rVV10": -2.48, "HSE06-D3(BJ)": -2.61, "rev-vdW-DF2": -2.46, "RPBE": -2.08}, {"member": "none", "note": "Its own record lists a doubt.", "r²SCAN+rVV10": -2.14, "HSE06-D3(BJ)": -2.14, "rev-vdW-DF2": -1.73, "RPBE": -1.39}], "agreement": {"margin": 0.03, "all methods but RPBE": {"on_each_member's_sign": {"agree": 2, "disagree": 0}, "on_each_pair's_order": {"agree": 1, "disagree": 0}}, "all methods": {"on_each_member's_sign": {"agree": 2, "disagree": 0}, "on_each_pair's_order": {"agree": 1, "disagree": 0}}, "HSE06-D3(BJ) against r²SCAN+rVV10": {"on_each_member's_sign": {"agree": 2, "disagree": 0}, "on_each_pair's_order": {"agree": 1, "disagree": 0}, "mean_difference": -0.065, "mean_absolute_difference_as_percent_of_the_mean_size": 2.8, "mean_absolute_difference_in_changes_between_members_as_percent_of_their_mean_size": 38.2}, "rev-vdW-DF2 against r²SCAN+rVV10": {"on_each_member's_sign": {"agree": 2, "disagree": 0}, "on_each_pair's_order": {"agree": 1, "disagree": 0}, "mean_difference": 0.215, "mean_absolute_difference_as_percent_of_the_mean_size": 9.3, "mean_absolute_difference_in_changes_between_members_as_percent_of_their_mean_size": 114.7}, "RPBE against r²SCAN+rVV10": {"on_each_member's_sign": {"agree": 2, "disagree": 0}, "on_each_pair's_order": {"agree": 1, "disagree": 0}, "mean_difference": 0.575, "mean_absolute_difference_as_percent_of_the_mean_size": 24.9, "mean_absolute_difference_in_changes_between_members_as_percent_of_their_mean_size": 102.9}}}]}